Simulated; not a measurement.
{"formula": "ZnBeTe2", "space_group": "Cm", "property": "Pockels effect", "method": {"name": "r²SCAN perturbation theory for χ⁽²⁾, the Raman tensors and the Born charges, and r²SCAN+rVV10 finite displacements for the vibrations at Γ, in a clamped cell at 0 K and at low optical frequency", "program": "The DFT code, with our own scripts for combining those by Veithen, Gonze and Ghosez's formula", "known_error": "In our tests on ten bulk crystals with gaps over 1.5 eV in r²SCAN, a main entry was typically 16% from the measured one and 0.6 to 1.3 times it, but three or four times off against films of AlN and GaN, and other entries were rougher."}, "notes": ["r is in Voigt's notation, with x along a, y along b and z normal to both. Symmetry gives the entries that aren't listed, and all change sign in the inverted crystal.", "Each largest value is over all polarisations of the light and directions of the field. The field's sense, which isn't given, is the one that makes r positive, and its parts' signs follow that.", "A field E changes the refractive index n by −n³rE/2.", "The electrons' and the ions' parts are given for the six largest entries only.", "The values leave out spin–orbit coupling.", "The remaining notes are on the crystal's structure and ground state.", "The gap in r²SCAN+rVV10 is typically 20 to 30% too narrow, by our tests.", "With spin–orbit coupling a gap in r²SCAN+rVV10 is usually too narrow, so it needn't be nearer the real one than the gap without."], "values": {"largest_r_pm_per_V": 1.95, "largest_n3r_pm_per_V": 39.7, "largest_n3r_over_the_permittivity_along_the_field_pm_per_V": 4.22, "of_the_largest_r": {"light_polarised": "at θ = 27° from z and φ = 180° from x", "field": "at θ = 34° from z and φ = 180° from x", "electrons_part_pm_per_V": 2.19, "ions_part_pm_per_V": -0.23, "clamped_permittivity_along_the_field": 9.39, "vibrations_that_give_most": [{"frequency_cm-1": 184, "part_pm_per_V": -0.2, "kinetic_energy": "63% on Zn and 36% on Te"}, {"frequency_cm-1": 137, "part_pm_per_V": 0.18, "kinetic_energy": "93% on Te"}, {"frequency_cm-1": 432, "part_pm_per_V": -0.17, "kinetic_energy": "95% on Be"}]}, "r_pm_per_V": {"r11": -1.72, "r42": 1.49, "r23": 1.27, "r31": 1.07, "r53": 0.98, "r33": -0.89, "r51": -0.73, "r62": 0.65, "r21": 0.64, "r13": -0.6}, "electrons_parts_pm_per_V": {"r11": -1.88, "r42": 1.59, "r23": 1.61, "r31": 1.15, "r53": 1.17, "r33": -0.94}, "ions_parts_pm_per_V": {"r11": 0.16, "r42": -0.09, "r23": -0.34, "r31": -0.08, "r53": -0.19, "r33": 0.05}, "refractive_indices_for_light_polarised": {"at θ = 81° from z and φ = 0° from x": 2.706, "along b": 2.709, "at θ = 9° from z and φ = 180° from x": 2.731}}, "structure": {"cell": {"a": 13.708, "b": 4.135, "c": 7.194, "beta": 99.76}, "sites": [["Zn", "2a", 0, 0, 0], ["Zn", "2a", 0.2452, 0, 0.7389], ["Be", "2a", 0.4945, 0, 0.4875], ["Be", "2a", 0.7491, 0, 0.249], ["Te", "2a", 0.1941, 0, 0.074], ["Te", "2a", 0.439, 0, 0.7916], ["Te", "2a", 0.6757, 0, 0.5368], ["Te", "2a", 0.9306, 0, 0.3193]], "relaxed_in": "r²SCAN+rVV10", "starting_structure": "a calculated one from the Alexandria database"}, "ground_state": {"method": "r²SCAN+rVV10", "program": "dft", "energy_above_hull_meV_per_atom": 12, "magnetic_order": "none"}, "notes_on_the_results": {"notes": ["The electrons' response keeps r²SCAN's own gap, which is about 2.4 eV on its k-mesh, though a mesh can miss the band edges. The cell is clamped, as above its acoustic resonances, so the part that a piezoelectric strain adds is left out.", "The product n³r is largest for about the same light and field as r.", "The ratio of n³r to the clamped permittivity along the field is largest for about the same light and field as r."]}, "run_times": {"this_property": ["r²SCAN DFPT Raman tensors and χ⁽²⁾ with their ground state (8 atoms, 144 k-points, 600-point k-mesh for the density and further k-points of its own for the field's response): 8.4 min on 16 vCPUs (AMD EPYC).", "r²SCAN+rVV10 finite-difference Γ-point phonons with their ground state (8 atoms, 80 k-points): 85 s on 16 vCPUs (AMD EPYC).", "r²SCAN DFPT permittivity and Born charges with their ground state (8 atoms, 80 k-points, further k-points of its own for the field's response): 41 s on 16 vCPUs (AMD EPYC).", "Together these used 2.8 vCPU-hours."]}}